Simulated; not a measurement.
{"formula": "Cu8TeS5", "space_group": "F-43m", "property": "relaxed structure and formation energy", "method": {"name": "r²SCAN", "program": "dft", "known_error": "On compounds other than oxides and halides in our tests, it missed measured formation enthalpies by 0.06 eV per atom and volumes by 1.6% on average. Its competing phases and elements may have used any of our builds. Put on one zero, their energies agreed within 0.13 meV per atom in nine of ten, but about one magnetic run in fifty ended in another state."}, "notes": ["A learned potential took the relaxation's first steps, and DFT finished it. No distortion of lower symmetry was looked for, except any that an order of spins or orbitals brings, so the crystal may be unstable against one.", "The values with spin–orbit coupling rest on a further run, with no atom moved. All the others leave it out.", "The hull is built from a list of measured and predicted phases of these elements, in the same method. Most of those were relaxed by a learned potential and then loosely by DFT, which in a few left the potential's cell as it was.", "In our tests the cohesive energies of 22 transition metals missed by 0.4 eV per atom on average, and a compound carries its elements' errors in proportion.", "The states at the Fermi level are averaged over about 0.1 eV.", "A label such as Cu1 counts that element's sites, in the structure's order.", "The formation energy is relative to fcc Cu, trigonal Te and orthorhombic S₈.", "Our list of phases has no other structure of this formula, so none was compared."], "structure": {"cell": {"a": 9.874}, "sites": [["Cu", "16e", 0.3813, 0.3813, 0.3813], ["Cu", "16e", 0.8522, 0.8522, 0.8522], ["Te", "4a", 0, 0, 0], ["S", "4c", 0.25, 0.25, 0.25], ["S", "16e", 0.6203, 0.6203, 0.6203]], "relaxed_in": "r²SCAN", "before_relaxation": {"source": "a calculated one from the Alexandria database", "space_group": "F-43m", "cell": {"a": 9.943}, "sites": [["Cu", "16e", 0.3807, 0.3807, 0.3807], ["Cu", "16e", 0.8518, 0.8518, 0.8518], ["Te", "4a", 0, 0, 0], ["S", "4c", 0.25, 0.25, 0.25], ["S", "16e", 0.6197, 0.6197, 0.6197]]}}, "values": {"formation_energy_eV_per_atom": -0.173, "energy_above_hull_meV_per_atom": 73, "cohesive_energy_eV_per_atom": 3.62, "band_gap_eV": 0.0, "states_at_fermi_level_per_eV_per_atom": 0.29, "unenhanced_sommerfeld_coefficient_mJ_per_K2_per_mol_of_atoms": 0.68, "density_g_per_cm3": 5.49, "volume_Å3_per_atom": 17.19, "magnetic_order": "none", "formation_energy_with_spin_orbit_eV_per_atom": -0.172, "band_gap_with_spin_orbit_eV": 0.0, "states_at_fermi_level_with_spin_orbit_per_eV_per_atom": 0.29, "dimensions_of_bonding": 3, "is_polar": false, "nearest_neighbours_Å": {"Cu–S": 2.25, "Cu–Te": 2.53}, "neighbours": {"Cu1": "4 S (1 at 2.25 and 3 at 2.36 Å) [CuS₄, with angles of 91 and 125°]", "Cu2": "3 S at 2.32 Å, 1 Te at 2.53 Å and 3 Cu at 2.86 Å [CuS₃Te tetrahedron, angles 103 to 116°]", "Te": "4 Cu at 2.53 Å", "S1": "4 Cu at 2.25 Å", "S2": "6 Cu (3 at 2.32 and 3 at 2.36 Å)"}, "lowest_mixture_of_other_formulas": [{"formula": "Cu3S2", "space_group": "P-42_1m", "share_of_atoms": 0.714, "formation_energy_eV_per_atom": -0.267, "structure_is_by_analogy": true}, {"formula": "Cu2TeS", "space_group": "P-4m2", "share_of_atoms": 0.286, "formation_energy_eV_per_atom": -0.191, "structure_is_from": "Alexandria"}], "energy_above_that_mixture_meV_per_atom": 73}, "notes_on_the_results": {"notes": ["Through its 4 S, Cu1 shares edges with 3 Cu, and corners with 12 Cu (Cu–S–Cu 97 to 171°). Through its 1 Te and 3 S, Cu2 shares edges with 3 Cu, and corners with 12 Cu (Cu–S/Te–Cu 97 to 171°).", "No lower state came from starting with parallel spins."]}, "run_times": {"relaxation_and_ground_state": ["The learned potential PET-MAD, first guess at the structure, which DFT may not use (14 atoms): 10 s on 4 vCPUs (Intel Xeon).", "r²SCAN single point, 5 runs (14 atoms): from 9 s (5×5×5 k-mesh, light settings) to 34 s (5×5×5 k-mesh, spin-polarised, light settings) on 4 vCPUs (Intel Xeon), summing to 1.7 min.", "r²SCAN relaxation (14 atoms, 6×6×6 k-mesh, 4 steps): 6 s on 16 vCPUs (AMD EPYC).", "r²SCAN single point with band energies (14 atoms, 6×6×6 k-mesh, bands at 45 k-points): 30 s on 4 vCPUs (Intel Xeon).", "r²SCAN single point with density of states (14 atoms, 5×5×5 k-mesh, 10×10×10 k-mesh for the density of states): 39 s on 4 vCPUs (Intel Xeon).", "r²SCAN+SOC single point with density of states (14 atoms, 5×5×5 k-mesh, 10×10×10 k-mesh for the density of states): 21 s on 16 vCPUs (AMD EPYC).", "Together these used 19 vCPU-minutes."]}}